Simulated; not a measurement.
{"formula": "Ca5AuIn4", "space_group": "P4/mmm", "property": "relaxed structure and formation energy", "method": {"name": "r²SCAN", "program": "dft", "known_error": "On alloys and other crystals with few anions or none in our tests, it missed measured formation enthalpies by 0.05 eV per atom and volumes by 1.5% on average. Its competing phases and elements may have used any of our builds. Put on one zero, their energies agreed within 0.13 meV per atom in nine of ten, but about one magnetic run in fifty ended in another state."}, "notes": ["A learned potential took the relaxation's first steps, and DFT finished it. No distortion of lower symmetry was looked for, except any that an order of spins or orbitals brings, so the crystal may be unstable against one.", "The values with spin–orbit coupling rest on a further run, with no atom moved. All the others leave it out.", "The hull is built from a list of measured and predicted phases of these elements, in the same method. Most of those were relaxed by a learned potential and then loosely by DFT, which in a few left the potential's cell as it was.", "In our tests the cohesive energies of 22 transition metals missed by 0.4 eV per atom on average, and a compound carries its elements' errors in proportion.", "The states at the Fermi level are averaged over about 0.1 eV.", "A label such as Ca1 counts that element's sites, in the structure's order.", "The formation energy is relative to fcc Ca, fcc Au and tetragonal In.", "Our list of phases has no other structure of this formula, so none was compared."], "structure": {"cell": {"a": 3.771, "c": 19.156}, "sites": [["Ca", "1a", 0, 0, 0], ["Ca", "2g", 0, 0, 0.2049], ["Ca", "2g", 0, 0, 0.4107], ["Au", "1d", 0.5, 0.5, 0.5], ["In", "2h", 0.5, 0.5, 0.1032], ["In", "2h", 0.5, 0.5, 0.306]], "relaxed_in": "r²SCAN", "before_relaxation": {"source": "a calculated one from the Alexandria database", "space_group": "P4/mmm", "cell": {"a": 3.825, "c": 18.95}, "sites": [["Ca", "1a", 0, 0, 0], ["Ca", "2g", 0, 0, 0.2042], ["Ca", "2g", 0, 0, 0.4094], ["Au", "1d", 0.5, 0.5, 0.5], ["In", "2h", 0.5, 0.5, 0.1032], ["In", "2h", 0.5, 0.5, 0.3044]]}}, "values": {"formation_energy_eV_per_atom": -0.616, "energy_above_hull_meV_per_atom": 23, "cohesive_energy_eV_per_atom": 2.96, "band_gap_eV": 0.0, "states_at_fermi_level_per_eV_per_atom": 0.46, "unenhanced_sommerfeld_coefficient_mJ_per_K2_per_mol_of_atoms": 1.07, "density_g_per_cm3": 5.22, "volume_Å3_per_atom": 27.24, "magnetic_order": "none", "formation_energy_with_spin_orbit_eV_per_atom": -0.621, "band_gap_with_spin_orbit_eV": 0.0, "states_at_fermi_level_with_spin_orbit_per_eV_per_atom": 0.43, "dimensions_of_bonding": 3, "is_polar": false, "nearest_neighbours_Å": {"Ca–Au": 3.17, "Ca–In": 3.3}, "neighbours": {"Ca1": "8 In at 3.32 Å and 4 Ca at 3.77 Å", "Ca2": "8 In at 3.30 Å and 4 Ca at 3.77 Å", "Ca3": "4 Au at 3.17 Å, 4 In at 3.34 Å and 5 Ca (1 at 3.42 and 4 at 3.77 Å)", "Au": "8 Ca at 3.17 Å [cube]", "In1": "8 Ca (4 at 3.30 and 4 at 3.32 Å)", "In2": "8 Ca (4 at 3.30 and 4 at 3.34 Å)"}, "shortest_distances_of_other_pairs_Å": {"Au–In": 3.72, "Au–Au": 3.77, "In–In": 3.77}, "lowest_mixture_of_other_formulas": [{"formula": "CaIn", "space_group": "I4/mmm", "share_of_atoms": 0.8, "formation_energy_eV_per_atom": -0.586, "structure_is_from": "the Materials Project"}, {"formula": "CaAu", "space_group": "P2_1/m", "share_of_atoms": 0.2, "formation_energy_eV_per_atom": -0.853, "structure_is_by_analogy": true}], "energy_above_that_mixture_meV_per_atom": 23}, "notes_on_the_results": {"notes": ["No moments survive from a start with parallel spins."]}, "run_times": {"relaxation_and_ground_state": ["The learned potential PET-MAD, first guess at the structure, which DFT may not use (10 atoms): 10 s on 4 vCPUs (Intel Xeon).", "r²SCAN single point, 4 runs (10 atoms): from 10 s (128 k-points, light settings) to 22 s (507 k-points) on 4 vCPUs, summing to 69 s.", "r²SCAN relaxation (10 atoms, 144 k-points, 7 steps): 12 s on 16 vCPUs (AMD EPYC).", "r²SCAN single point with band energies (10 atoms, 162 k-points, bands at 100 k-points): 13 s on 16 vCPUs (AMD EPYC).", "r²SCAN single point with density of states (10 atoms, 98 k-points, 784-point k-mesh for the density of states): 33 s on 4 vCPUs (AMD EPYC).", "r²SCAN+SOC single point with density of states (10 atoms, 98 k-points, 784-point k-mesh for the density of states): 42 s on 16 vCPUs (AMD EPYC).", "Together these used 25 vCPU-minutes."]}}